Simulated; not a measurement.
{"material": "perovskite SrTiO₃ with 4 Ba for Sr in 8 formula units, with its cations in a quasi-random order, as a (111) film at +2% biaxial strain", "wanted": "its permittivity, soft modes and gap, as a capacitor's dielectric", "series": ["perovskite SrTiO₃ with 4 Ba for Sr in 8 formula units, with its cations in a quasi-random order, as a (hkl) film at +2% biaxial strain: the film's plane changes", "perovskite SrTiO₃ with 4 Ba for Sr in 8 formula units, with its cations in a quasi-random order, as a (111) film under biaxial strain: the strain changes", "perovskite SrTiO₃ with n times 1 Ba for Sr, with its cations in a quasi-random order, as a (111) film at +2% biaxial strain: the share changes", "perovskite SrTiO₃ with 4 M for Sr in 8 formula units, with its cations in a quasi-random order, as a (111) film at +2% biaxial strain: M changes"], "method": "Plane-wave PAW DFT in VASP 6.6.1 (a patched build, r10), at 0 K and without spin, in a neutral periodic cell, Sr₄Ba₄Ti₈O₂₄. It has a cutoff of 600 eV, mostly the GW potentials, a correction for Pulay stress, and 8 k-points, moved a quarter of a step off Γ. Its cations' order is the one in that cell whose pair correlations are nearest to a random alloy's. The learned potential PET-MAD searched for distortions from 33 shaken starts, and PBEsol relaxed its lowest 3 minima and went on from the lowest. As the cell repeats, its added Ba atoms form an endless network of sites under 4 Å apart. Each functional relaxed the atoms and the lattice itself, and went on downhill wherever a vibration at Γ was unstable, alone or with a strain, whose stiffness was taken from the learned potential. So only distortions with this cell's period were tried. The film is a bulk cell with no surfaces, which can stretch and shear out of its plane. Its strain is counted from the stress-free cell's lattice in the same functional, made cubic at its own volume, and is positive in tension. Force constants are by central differences: along all 117 directions in PBEsol, and along the soft and polar ones (14 in r²SCAN+rVV10 and 14 in the LDA) in the others, with PBEsol's between the rest. Optical permittivities and Born charges are by perturbation theory, which VASP doesn't have for meta-GGAs. So each permittivity that is labelled r²SCAN+rVV10 has that functional's structure and forces, but PBEsol's optical part and Born charges on that structure. For fields of 1 MV/cm, the atoms are relaxed at fixed strain under the field's forces on their zero-field Born charges, with the symmetry that the field leaves. Gaps are on a finer mesh through Γ. A hybrid's is for the r²SCAN+rVV10 structure, as PBEsol's gap there plus the hybrid's change from it on a coarse mesh. The dielectric-dependent hybrid is PBE0 with its share of exact exchange set to 1 over PBEsol's mean optical permittivity there.", "definitions": "Permittivities are relative and at fixed strain, for one domain with classical ions at 0 K, and have no part from moving walls, hopping defects or carriers. a, b and c are the conventional axes of the ideal perovskite structure, as this cell deforms them. Where it shears them, values along a, b and c are along the three perpendicular directions that lie nearest to them. A mean is a third of the trace. A numerical range is for every force constant being 0.1 eV/Å² stiffer or softer, and a permittivity is given as over a value where a direction that carries a dipole is too flat to resolve. The permittivity between two fields is the change in electric displacement over the change in field, each applied to the relaxed cell. An axis's soft mode is the lowest transverse vibration that gives at least a tenth of the ions' permittivity along it, or else the one that gives most. Where several give about a tenth, a slight change in the forces can change which that is. Even with no strain, a film's plane can split equal vibrations, and so their share. A negative frequency is an imaginary one. A polar distortion is one that allows a polarisation which the ions on their ideal sites wouldn't, and may be only a dopant's off-centring. Shifts are from the nearest ideal sites, less the anions' mean shift. Their polarisation has no part from the electrons, and includes that of the atoms that move around a dopant or vacancy, which isn't ferroelectricity. Space groups hold within 0.012 Å, and coordinations are Hoppe's effective ones. A cell's framework is the bonds of the cations on Ti's sites, up to 1.3 times each one's mean length. The cell counts as its phase while it keeps most of the ideal framework's bonds, gains few others, and keeps roughly its shape, so it may be tilted, distorted, or rebuilt around a dopant.", "known_errors": ["Against measurements, where the first method is judged by marks that were set beforehand. In these checks alone, a cell with any polar distortion counts as having a 1/ε of 0, since none of the measured crystals is ferroelectric.", "1/ε of titanates and KTaO₃ at room temperature, in r²SCAN+rVV10, PBEsol and the LDA: 5 values are off by a mean 46%, 61% and 32%, or with signs −43%, −61% and −12% (mark 20%). That misses. Scored again afterwards, with each polar cell's own permittivity: 5 values are off by a mean 36%, 42% and 32%, or with signs −33%, −41% and −12%.", "1/ε of rutile, titanates and BaZrO₃ under 50 K, in r²SCAN+rVV10, PBEsol and the LDA: 6 values are off by a mean 32%, 49% and 31%, or with signs −27%, −49% and −2.7% (mark 20%). That misses.", "1/ε between undoped oxides or their axes, in r²SCAN+rVV10, PBEsol and the LDA: 20 changes are off by 23%, 24% and 26% of their mean size (mark 50%); the sign is right in 20, 20 and 20 of 20 (mark 80%). That passes. Scored again afterwards, with each polar cell's own permittivity: 20 changes are off by 24%, 26% and 26% of their mean size; the sign is right in 20, 19 and 20 of 20.", "1/ε with doping or alloying, in rutile, perovskites and MgO, where Al in rutile has only a sign, in r²SCAN+rVV10, PBEsol and the LDA: 7 changes are off by 132%, 122% and 136% of their mean size (mark 50%); the sign is right in 8, 5 and 7 of 10 (mark 80%). That misses. Scored again afterwards, with each polar cell's own permittivity: 7 changes are off by 62%, 72% and 63% of their mean size; the sign is right in 8, 6 and 7 of 10.", "Whether a crystal, alloy or strained film is ferroelectric when cold, in r²SCAN+rVV10, PBEsol and the LDA: it's right in 17, 15 and 17 of 19 (mark 80%). That passes.", "Anatase's soft mode under strain, with no measurement on strained rutile, in r²SCAN+rVV10, PBEsol and the LDA: 3 changes are off by 113%, 121% and 62% of their mean size (mark 50%); the sign is right in 3, 3 and 3 of 3 (mark 100%). That misses.", "SrTiO₃'s permittivity between ±1 MV/cm at room temperature, from a fit that is probably extrapolated, and which of two directions in rutile a field lowers more, in r²SCAN+rVV10, PBEsol and the LDA: 1 value is off by 39%, 54% and 17%, or with signs 39%, 54% and 17% (mark 30%); the sign is right in 1, 1 and 1 of 1 (mark 100%). That misses.", "Undoped oxides' soft modes at room temperature, in r²SCAN+rVV10, PBEsol and the LDA: 11 values are off by a mean 17%, 27% and 15%, or with signs −14%, −27% and −9% (mark 15%). That misses.", "Lattice constants from rutile to RuO₂, IrO₂ and SnO₂, in r²SCAN+rVV10, PBEsol and the LDA: 6 changes are off by 10%, 17% and 16% of their mean size (mark 20%); the sign is right in 6, 6 and 6 of 6 (mark 100%). That passes.", "Undoped oxides' lattice constants at room temperature, in r²SCAN+rVV10, PBEsol and the LDA: 12 values are off by a mean 0.2%, 0.3% and 1.2%, or with signs −0.2%, −0.3% and −1.2% (mark 0.5%). That passes.", "Undoped oxides' optical permittivity, which for the first method is PBEsol's on its structure, in r²SCAN+rVV10, PBEsol and the LDA: 7 values are off by a mean 15%, 16% and 15%, or with signs 15%, 16% and 15% (mark 10%). That misses.", "Undoped oxides' gaps, mostly optical ones, in HSE06, the dielectric-dependent hybrid, r²SCAN+rVV10, PBEsol and the LDA: 18 values are off by a mean 8%, 6%, 29%, 42% and 40%, or with signs −2.6%, 3.0%, −29%, −42% and −40% (mark 10%); 11 changes are off by 38%, 20%, 38%, 48% and 43% of their mean size (mark 50%); the sign is right in 10, 11, 10, 9 and 10 of 11 (mark 80%). That passes.", "Undoped SrTiO₃ is slightly ferroelectric here in r²SCAN+rVV10 and PBEsol, but not in the LDA, so a change that undoes this can raise its permittivity. The real crystal isn't polar even when cold, because of its ions' quantum motion, which is left out here.", "A ferroelectric cell's permittivity is that of one frozen domain. So a dopant or strain that makes it more polar can lower it here, and yet raise it at room temperature, by bringing the Curie point nearer. No such permittivity has a check against measurements.", "A finer k-mesh moved a soft mode's force constant by up to 0.1 eV/Å² in rutile, anatase and SrTiO₃, which is about 3% of a permittivity of 100, and 30% of one of 1,000. Equivalent axes can differ by as much. Four cases were repeated whole on finer meshes, which moved their gaps by under 1%.", "In the first 63 repeats in Quantum ESPRESSO, with other potentials, PBEsol's 1/ε differed by a median 3%. Soft crystals differed more: KTaO₃'s permittivity was about 330 here and 2,500 there, and BaO's 109 and 75.", "A doped cell is one arrangement, and not an average over them. So the arrangement, and the cell's shape, can decide the sign of a change, and of a trend with the share.", "The learned potential slightly favours polar forms. Of the first 135 cells that were searched again from another seed, two ended lower, by 1 and 4 meV per formula unit. "], "doubts": ["Some of these results are doubtful; see the notes after them."], "static_permittivity_normal_to_the_film": {"r²SCAN+rVV10": 53.9, "PBEsol": 57.7, "LDA": 78.4}, "static_permittivity_along_a_b_c": {"r²SCAN+rVV10": [60.4, 60.4, 48.9], "PBEsol": [66.3, 66.3, 52.3], "LDA": [105, 105, 64.7]}, "mean_static_permittivity": {"r²SCAN+rVV10": 56.6, "PBEsol": 61.7, "LDA": 91.3}, "principal_static_permittivities": {"r²SCAN+rVV10": [32.8, 56.7, 80.2], "PBEsol": [35.6, 60.6, 88.9], "LDA": [50.8, 79.2, 144]}, "optical_permittivity_along_a_b_c": {"PBEsol on the r²SCAN+rVV10 structure": [5.78, 5.78, 5.75], "PBEsol": [5.79, 5.79, 5.76], "LDA": [6.05, 6.05, 5.96]}, "normal to the film": {"static_permittivity's_numerical_range": {"r²SCAN+rVV10": [52.7, 55.2], "PBEsol": [56.3, 59.3], "LDA": [76.0, 81.1]}, "permittivity_between_fields_of_±1_MV_per_cm": {"r²SCAN+rVV10": 54.4, "PBEsol": 58.0, "LDA": 84.6}, "polarisation_gained_in_each_field_uC_per_cm2": {"r²SCAN+rVV10": [4.74, 4.72], "PBEsol": [5.11, 4.98], "LDA": [8.06, 6.75]}, "energy_stored_in_each_field_J_per_cm3": {"r²SCAN+rVV10": [2.37, 2.37], "PBEsol": [2.55, 2.47], "LDA": [4.32, 3.37]}}, "soft_mode_along_a_b_c_per_cm": {"r²SCAN+rVV10": [139, 139, 150], "PBEsol": [127, 127, 140], "LDA": [84, 84, 145]}, "its_share_of_the_ions'_permittivity": {"r²SCAN+rVV10": [0.21, 0.21, 0.16], "PBEsol": [0.23, 0.23, 0.2], "LDA": [0.15, 0.15, 0.16]}, "the_cell's_lowest_and_highest_optical_vibration_per_cm": {"PBEsol": [81, 781]}, "gap_eV": {"r²SCAN+rVV10": 2.68, "PBEsol": 2.28, "LDA": 2.07, "HSE06": 3.79, "dielectric-dependent hybrid": 3.84}, "dielectric-dependent_hybrid's_share_of_exact_exchange": 0.173, "space_group": {"r²SCAN+rVV10": "Cc, with a polar distortion", "PBEsol": "Cc, with a polar distortion", "LDA": "Cc, with a polar distortion"}, "a_b_c_A": {"r²SCAN+rVV10": [3.996, 3.996, 3.989], "PBEsol": [3.985, 3.985, 3.979], "LDA": [3.94, 3.94, 3.944]}, "angles_deg": {"r²SCAN+rVV10": [91.1, 91.1, 91.0], "PBEsol": [91.1, 91.1, 91.0], "LDA": [91.1, 91.1, 91.1]}, "volume_per_formula_unit_A3": {"r²SCAN+rVV10": 63.65, "PBEsol": 63.17, "LDA": 61.19}, "mean_polar_shift_of_Ti_along_a_b_c_A": {"r²SCAN+rVV10": [-0.107, -0.107, 0.117], "PBEsol": [-0.107, -0.107, 0.119], "LDA": [-0.081, -0.081, 0.102]}, "polarisation_of_the_ions'_shifts_by_formal_charges_uC_per_cm2": {"r²SCAN+rVV10": 26.0, "PBEsol": 26.9, "LDA": 22.2}, "mean_angle_at_the_anions_that_join_octahedra_deg": {"r²SCAN+rVV10": 171.6, "PBEsol": 171.4, "LDA": 172.9}, "as_a_film": {"normal_along_a_b_c": [0.58, 0.58, 0.58], "mean_stress_in_the_plane_GPa": {"r²SCAN+rVV10": 5.8, "PBEsol": 5.5, "LDA": 6.3}, "energy_over_the_stress-free_cell_meV_per_formula_unit": {"r²SCAN+rVV10": 46.7, "PBEsol": 43.9, "LDA": 49.2}}, "what_explains_them_in_r²SCAN+rVV10": {"by_element": {"Sr": {"mean_bond_A": 2.784, "shortest_bond_A": 2.645, "coordination": 11.5, "largest_shift_A": 0.17, "mean_PBEsol_born_charge_along_a_b_c_e": [2.59, 2.59, 2.59]}, "Ba": {"mean_bond_A": 2.841, "shortest_bond_A": 2.751, "coordination": 11.8, "largest_shift_A": 0.11, "mean_PBEsol_born_charge_along_a_b_c_e": [2.76, 2.76, 2.77]}, "Ti": {"mean_bond_A": 1.949, "shortest_bond_A": 1.861, "coordination": 5.2, "largest_shift_A": 0.21, "mean_PBEsol_born_charge_along_a_b_c_e": [6.18, 6.18, 6.16]}, "O": {"largest_shift_A": 0.06, "mean_PBEsol_born_charge_along_a_b_c_e": [-2.95, -2.95, -2.95]}}, "framework's_bonds": {"ideal": 48, "lost": 0, "new": 0}, "valence_edge": {"over_the_mean_potential_at_the_oxygen_cores_eV": 122.13, "elements'_shares": {"O": 0.99}}, "conduction_edge": {"over_the_mean_potential_at_the_oxygen_cores_eV": 124.81, "elements'_shares": {"Ti": 0.88, "O": 0.1}}}, "changes": {"from": "perovskite SrTiO₃ with 4 Ba for Sr in 8 formula units, with its cations in a quasi-random order, as a (111) film at 0% biaxial strain", "1000 over the static permittivity normal to the film": {"r²SCAN+rVV10": 10.7, "PBEsol": 9.8, "LDA": 9.0, "methods_agree_on_the_sign": "yes"}, "1000 over the mean static permittivity": {"r²SCAN+rVV10": 8.6, "PBEsol": 7.4, "LDA": 6.7, "methods_agree_on_the_sign": "yes"}, "the permittivity between fields of ±1 MV/cm normal to the film": {"r²SCAN+rVV10": -338.6, "PBEsol": -345.0, "LDA": -246.4, "methods_agree_on_the_sign": "yes"}, "the gap, in eV": {"r²SCAN+rVV10": 0.18, "PBEsol": 0.17, "LDA": 0.12, "HSE06": 0.18, "dielectric-dependent hybrid": 0.26, "methods_agree_on_the_sign": "yes"}}, "r²SCAN+rVV10_structure": {"cell_A": [[7.991, -0.068, -0.081], [-0.068, 7.991, -0.081], [-0.068, -0.068, 7.977]], "fractional_positions": {"Sr": "0.9944 0.9941 0.0077; 0.9941 0.9944 0.5077; 0.9939 0.4929 0.5084; 0.4929 0.9939 0.0084", "Ba": "0.9972 0.4971 0.0029; 0.4971 0.9972 0.5029; 0.4967 0.4969 0.0033; 0.4969 0.4967 0.5033", "Ti": "0.2378 0.2386 0.2585; 0.2386 0.2378 0.7585; 0.2379 0.7437 0.2601; 0.2385 0.7442 0.7587; 0.7442 0.2385 0.2587; 0.7437 0.2379 0.7601; 0.7448 0.7435 0.2604; 0.7435 0.7448 0.7604", "O": "0.2505 0.2482 0.9934; 0.0053 0.2486 0.2464; 0.2511 0.0054 0.2419; 0.2482 0.2505 0.4934; 0.0054 0.2511 0.7419; 0.2486 0.0053 0.7464; 0.2522 0.7595 0.9934; 0.0051 0.7602 0.2458; 0.2485 0.5075 0.2485; 0.2471 0.7562 0.4938; 0.0052 0.7568 0.7448; 0.2478 0.5078 0.7439; 0.7562 0.2471 0.9938; 0.5078 0.2478 0.2439; 0.7568 0.0052 0.2448; 0.7595 0.2522 0.4934; 0.5075 0.2485 0.7485; 0.7602 0.0051 0.7458; 0.7566 0.7598 0.9938; 0.5077 0.7562 0.2446; 0.7572 0.5073 0.2497; 0.7598 0.7566 0.4938; 0.5073 0.7572 0.7497; 0.7562 0.5077 0.7446"}}, "notes_on_the_results": {"doubts": ["The dopants have one of several orientations to the film, the same at every strain. In the stress-free cell, PBEsol's permittivity is 66.7 normal to this plane, and 66.7 to 134 over the planes that are equivalent without dopants or distortions.", "In r²SCAN+rVV10, PBEsol and the LDA the cell is polar, so its permittivity may be a frozen ferroelectric's, and far from that at room temperature."]}, "run_times": ["a search with the learned potential PET-MAD, 2 runs (40 atoms): 155 to 214 s each on 16 vCPUs (AMD EPYC, Intel Xeon).", "PBEsol relaxation in VASP, 7 runs (40 atoms): 278 to 1,334 s each on 32 vCPUs (AMD EPYC, Intel Xeon).", "PBEsol forces on displaced atoms in VASP, 14 runs (40 atoms): 1,239 to 3,771 s each on 32 vCPUs (AMD EPYC, Intel Xeon).", "r²SCAN+rVV10 relaxation in VASP, 2 runs (40 atoms): 1,745 to 1,795 s each on 32 vCPUs (AMD EPYC).", "PBEsol permittivity and Born charges by perturbation theory in VASP, 3 runs (40 atoms): 1,621 to 9,517 s each on 32 vCPUs (AMD EPYC).", "r²SCAN+rVV10 forces on displaced atoms in VASP, 10 runs (40 atoms): 866 to 2,103 s each on 32 vCPUs (AMD EPYC, Intel Xeon).", "r²SCAN+rVV10 relaxation under constant forces in VASP, 2 runs (40 atoms): 1,021 to 1,384 s each on 32 vCPUs (AMD EPYC, Intel Xeon).", "r²SCAN+rVV10 levels on a fine mesh in VASP (40 atoms): 907 s on 32 vCPUs (AMD EPYC).", "PBEsol relaxation under constant forces in VASP, 2 runs (40 atoms): 271 to 345 s each on 32 vCPUs (AMD EPYC, Intel Xeon).", "PBEsol levels on a fine mesh in VASP, 3 runs (40 atoms): 304 to 799 s each on 32 vCPUs (AMD EPYC, Intel Xeon).", "LDA relaxation in VASP, 2 runs (40 atoms): 490 to 1,263 s each on 32 vCPUs (AMD EPYC).", "LDA forces on displaced atoms in VASP, 2 runs (40 atoms): 1,559 to 2,221 s each on 32 vCPUs (AMD EPYC, Intel Xeon).", "LDA permittivity and Born charges by perturbation theory in VASP (40 atoms): 1,769 s on 32 vCPUs (AMD EPYC).", "LDA relaxation under constant forces in VASP, 2 runs (40 atoms): 417 to 600 s each on 32 vCPUs (AMD EPYC).", "LDA levels on a fine mesh in VASP (40 atoms): 499 s on 32 vCPUs (AMD EPYC).", "HSE06 single point in VASP, 2 runs (40 atoms): 982 to 1,216 s each on 32 vCPUs (AMD EPYC).", "dielectric-dependent hybrid single point in VASP (40 atoms): 802 s on 32 vCPUs (AMD EPYC)."]}